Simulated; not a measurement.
{"formula": "La2CoCrO6", "space_group": "P2_1/c", "property": "effective masses", "method": {"name": "r²SCAN+U without spin–orbit coupling or phonons, as the bare bands' conductivity masses, averaged over each edge's carriers at 300 K", "program": "The DFT code and BoltzTraP2 26.3.1"}, "notes": ["A carrier's mass is the harmonic mean over directions.", "The distance to the next band is the least at one k-point, among the states within 0.1 eV of the edge.", "A density-of-states mass is that of one band with both spins which would hold as many carriers.", "The moments are held in their order, which a real crystal may have lost at 300 K. Another order, even of nearly the same energy, can halve or double a heavy mass.", "These masses can depend strongly on the U, and with the same U two codes differed by a quarter in one of our tests. Real carriers in such a crystal may hop as small polarons, which are left out.", "The remaining notes are on the crystal's structure and ground state.", "In our tests on oxides, the gap in r²SCAN with a U missed measured ones by 0.5 eV on average, and was about as often too wide as too narrow.", "r²SCAN+U can choose the wrong magnetic order, or give one to a crystal that really has none."], "caution": "Some of these results are doubtful; see the notes after them.", "structure": {"cell": {"a": 5.478, "b": 5.437, "c": 9.446, "beta": 125.35}, "sites": [["La", "4e", 0.2453, 0.0202, 0.7495], ["Co", "2a", 0, 0, 0], ["Cr", "2d", 0.5, 0, 0.5], ["O", "4e", 0.1886, 0.228, 0.4656], ["O", "4e", 0.2364, 0.7232, 0.4654], ["O", "4e", 0.3118, 0.0065, 0.2473]], "relaxed_in": "r²SCAN+U (U = 2.3 eV on Co and 1 eV on Cr)", "starting_structure": "a guess, made by putting other elements into another crystal's structure, and relaxing or resizing it with learned potentials"}, "values": {"electron_mass_mₑ": 1.6, "electron_masses_by_direction_mₑ": {"along a": 1.4, "along b": 1.6, "normal to the ab plane": 2.2}, "electron_density_of_states_mass_mₑ": 4.4, "effective_density_of_conduction_states_at_300_K_per_cm3": 2.3e+20, "conduction_bottom_at": "Γ", "distance_to_the_next_conduction_band_of_its_spin_eV": 0.0, "distance_to_the_conduction_bottom_of_the_other_spin_eV": 0.26, "hole_mass_mₑ": 4.3, "hole_masses_by_direction_mₑ": {"at 19° from the normal to the ab plane": 3.6, "along b": 4.0, "at 19° from a": 5.6}, "hole_density_of_states_mass_mₑ": 2.9, "effective_density_of_valence_states_at_300_K_per_cm3": 1.2e+20, "valence_top_at": "Γ", "distance_to_the_next_valence_band_of_its_spin_eV": 0.0, "distance_to_the_valence_top_of_the_other_spin_eV": 0.95}, "ground_state": {"method": "r²SCAN+U", "program": "dft", "energy_above_hull_meV_per_atom": 0, "magnetic_order": "ferromagnetic"}, "notes_on_the_results": {"notes": ["The gap of these bands, 1.63 eV, is well under HSE06's, 2.98, but HSE06 can overstate the gaps of such compounds, so either may be the nearer."], "on_the_method": {"known_error": "We have no test on magnets or on bands as narrow as its holes', whose masses depend strongly on the functional and the U, and whose real carriers often hop as small polarons."}}, "run_times": {"this_property": ["r²SCAN+U single point with band energies, 6 runs (20 atoms, 192 k-points, spin-polarised): from 32 s (bands at 74 k-points) to 80 s (bands at 320 k-points) on 16 vCPUs (AMD EPYC), summing to 6.2 min.", "BoltzTraP2, band interpolation and Boltzmann transport (20 atoms, 13 bands, 633 irreducible k-points): 32 s on 4 vCPUs (Intel Xeon).", "Together these used 1.7 vCPU-hours."]}}